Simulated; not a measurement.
{"formula": "KCuMnSe2S", "space_group": "Cmcm", "property": "plasma frequency and Fermi velocity", "method": {"name": "r²SCAN", "program": "The DFT code and BoltzTraP2 26.3.1", "known_error": "In our tests on 28 metals, its plasma frequencies missed the measured ones by 13% in the median and were mostly too high, most of all in the magnets Fe and FeSn, at 1.7 and 2.6 times the measured."}, "notes": ["BoltzTraP2 interpolated the bands from 964 irreducible k-points. The sums over the Fermi surface are at 300 K, without spin–orbit coupling. The plasma frequency is Drude's, unscreened. All electrons are taken to have one mean free path λ, which isn't calculated. Correlations that make electrons heavier are left out.", "These are the figures of the magnetic order that is given, and can change much with that order.", "The remaining notes are on the crystal's structure and ground state.", "Without a U, r²SCAN can turn an insulating sulfide or selenide with moments into a metal, as r²SCAN did GaV₄S₈ in our tests, though most such metals had no gap in HSE06 either.", "r²SCAN can give a metal moments that are too large, or that the real one lacks, and can choose the wrong order."], "structure": {"cell": {"a": 3.7, "b": 14.152, "c": 9.939}, "sites": [["K", "4c", 0, 0.2606, 0.25], ["Cu", "4c", 0, 0.5396, 0.25], ["Mn", "4a", 0, 0, 0], ["Se", "8f", 0, 0.3794, 0.5397], ["S", "4c", 0, 0.9482, 0.25]], "relaxed_in": "r²SCAN", "starting_structure": "a calculated one from the Open Quantum Materials Database"}, "values": {"plasma_frequency_eV": 2.18, "rms_fermi_velocity_1e5_m_per_s": 3.4, "resistivity_times_mean_free_path_1e-16_ohm_m2": 36.6, "lowest_plasma_frequency_eV": 1.17, "highest_plasma_frequency_eV": 2.79, "resistivity_times_mean_free_path_along_best_axis_1e-16_ohm_m2": 22.9, "resistivity_times_mean_free_path_along_worst_axis_1e-16_ohm_m2": 109, "spin_polarisation_of_current_percent": 69}, "ground_state": {"method": "r²SCAN", "program": "dft", "energy_above_hull_meV_per_atom": 45, "magnetic_order": "ferromagnetic"}, "notes_on_the_results": {"notes": ["The plasma frequency is 2.79 eV along a, 2.26 along c and 1.17 along b, with a root mean square of 2.18.", "The resistivity times λ is 22.9 × 10⁻¹⁶ Ω m² along a, 34.4 along c and 109 along b, with a harmonic mean of 36.6.", "The mean plasma frequency is 2.00 eV for the majority spin and 0.86 eV for the minority spin, which add in squares. In these sums the two spins have 0.30 and 0.04 states per eV and atom, with root-mean-square velocities of 3.35 and 3.68 × 10⁵ m/s. With one relaxation time, the current's spin polarisation is 69%, in favour of the majority spin."]}, "run_times": {"this_property": ["r²SCAN single point with band energies, 8 runs (12 atoms, 432 k-points, spin-polarised): from 38 s (bands at 482 k-points) to 68 s (bands at 320 k-points) on 16 vCPUs, summing to 7.4 min.", "BoltzTraP2, band interpolation and Boltzmann transport, 4 runs (12 atoms, 12 bands): from 3 s (71 irreducible k-points) to 8 s (964 irreducible k-points) on 4 vCPUs (AMD EPYC), summing to 19 s.", "Together these used 2.0 vCPU-hours."]}}